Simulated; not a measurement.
{"formula": "Rb2NaCeF8", "space_group": "I-4m2", "property": "effective masses", "method": {"name": "r²SCAN without spin–orbit coupling or phonons, as the bare bands' conductivity masses, averaged over each edge's carriers at 300 K", "program": "The DFT code and BoltzTraP2 26.3.1", "known_error": "Our tests don't cover masses that fail their checks, or that are from a gap under 0.1 eV."}, "notes": ["Carrier masses, by BoltzTraP2 on the DFT code's bands in r²SCAN without spin–orbit coupling, whose gap is 0.07 eV. They are averaged over the carriers in all of a band edge's valleys at 300 K, with one relaxation time. Below, k is in the reciprocal axes of the conventional cell. The figures in these notes are only a guide, and aren't given as values.", "The remaining notes are on the crystal's structure and ground state.", "r²SCAN leaves the 4f electron of trivalent Ce at the Fermi level, which can make an insulator a metal. A partly filled 4f shell has several states in r²SCAN, and a calculation can end in one that is up to 0.1 eV per atom above the lowest.", "By the formula's charges, its anions' p bands have holes, which r²SCAN tends to spread too far. A real crystal would probably trap those, on single anions or between two, and so have a wider gap.", "r²SCAN can choose the wrong magnetic order, or give one to a crystal that really has none."], "caution": "Some of these results are doubtful; see the notes after them.", "structure": {"cell": {"a": 6.168, "c": 11.199}, "sites": [["Rb", "2a", 0, 0, 0], ["Rb", "2c", 0, 0.5, 0.25], ["Na", "2b", 0, 0, 0.5], ["Ce", "2d", 0, 0.5, 0.75], ["F", "16j", 0.2011, 0.2741, 0.6343]], "relaxed_in": "r²SCAN", "starting_structure": "a calculated one from the Alexandria database"}, "values": {"electron_mass_mₑ": null, "hole_mass_mₑ": null}, "ground_state": {"method": "r²SCAN", "program": "dft", "energy_above_hull_meV_per_atom": 98, "magnetic_order": "ferromagnetic", "kind_of_order_is_decided_in_this_method": false}, "notes_on_the_results": {"notes": ["Electrons, whose edge lies at a point near k = (0.15, 0, 1): 28.6 mₑ in the ab plane and 12.3 along c, with a harmonic mean of 19.8. Their density-of-states mass, that of one band with both spins which would hold as many carriers as all their valleys do, is 11.4 mₑ. At the edge's own wavevector, the next band of its spin lies 2.99 eV higher. Among the states within 0.1 eV of the edge, that vertical distance falls to about 2.90 eV. The other spin's edge lies about 3.01 eV higher.", "Holes, whose edge lies at a point near k = (0.15, 0, 1): 17.5 mₑ in the ab plane and 15.3 along c, with a harmonic mean of 16.7. Their density-of-states mass, that of one band with both spins which would hold as many carriers as all their valleys do, is 15.1 mₑ. At the edge's own wavevector, the next band of its spin lies 0.01 eV lower. Among the states within 0.1 eV of the edge, that vertical distance falls to zero. The other spin's edge lies about 0.25 eV lower.", "With a gap under 0.1 eV the masses are unsure, since a slight error in the levels could close it, or change a light mass greatly."]}, "run_times": {"this_property": ["r²SCAN single point with band energies, 6 runs (12 atoms, 432 k-points, spin-polarised): from 15 s (bands at 1 k-point) to 99 s (bands at 320 k-points) on 16 vCPUs (Intel Xeon), summing to 5.1 min.", "BoltzTraP2, band interpolation and Boltzmann transport (12 atoms, 12 bands, 177 irreducible k-points): 8 s on 4 vCPUs (Intel Xeon).", "Together these used 82 vCPU-minutes."]}}